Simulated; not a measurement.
{"material": "amorphous SiO₂/largely crystalline HfO₂ with an oxide layer of Ca", "family": "dipole layers between amorphous silica and largely crystalline hafnia", "design": {"dopant": "Ca", "codopant": null, "share": 50}, "added_cations_1e14_per_cm2": {"Ca": 7.26}, "method": "Learned potentials made this structure. NEP89 quenched the two films, and PET-MAD relaxed them, and then, with every mass set to 25 u, melted the middle of the stack at 5000 K, held it at 3200 K for 4.5 ps, cooled it to 1400 K in 9 ps and then to 100 K, and relaxed it. r²SCAN at 500 eV (PAW, Γ point, dipole correction) then relaxed it for up to 12 steps, towards 0.12 eV/Å. Atoms tagged 0 stayed where the potentials put them, and those tagged 2 moved as one body. The undoped stacks' and crystalline oxides' values were calculated beforehand in the DFT code, with the same PAW files. A threshold shift is the vacuum step of a blank, which is the same stack with a layer of HfO₂, less this stack's.", "check_against_measurements": "This method missed its check: for six elements, differences between mean shifts were 0.32 V off, where 0.25 was allowed and predicting no change gives 0.44. That supports a large change's direction, and not its size. The other quantities are unchecked. No measured shift was compared for Ca.", "limits": "There is no silicon channel, gate metal or fixed charge, and the layer was put at the interface by hand. The potentials have no explicit long-range electrostatics. PET-MAD's energies favour large dipoles more than r²SCAN's do, so it probably exaggerates differences between layers. The slab's free faces can set its gap. The melt's height is fixed by an assumed volume for each oxide, which the added thickness mostly repeats.", "note": "This is one small glass. Its step scatters from glass to glass by 0.6 to 1.2 V, depending on the layer, so only the mean of many is a prediction. A state's shares are as the DFT code divides it among the atoms, and another division would give other shares.", "zero_of_the_shifts": "The blank only adds HfO₂ to HfO₂, which should shift nothing, yet its vacuum step lies 0.26 ± 0.05 V from that of the stack with no layer, for an unknown cause. So the zero of these shifts is unsure by about that much, and those from the blank were mostly more negative than the measured ones.", "threshold_shift_of_all_cells_V": {"mean": -0.842, "standard_error": 0.079, "cells": 128, "mean_from_the_stack_with_no_layer": -0.578}, "r2SCAN": {"vacuum_step_hafnia_less_silica_eV": -1.097, "slab_gap_eV": 4.13, "highest_filled_state_shares": {"O": 0.94, "Si": 0.04, "Hf": 0.0, "Ca": 0.02}, "lowest_empty_state_shares": {"O": 0.41, "Si": 0.01, "Hf": 0.57, "Ca": 0.01}, "threshold_shift_V": -0.906, "largest_force_left_eV_per_angstrom": 0.077, "dopants": {"Ca": {"effective_coordination_number": 5.36, "oxygen_bond_angstrom": 2.353, "share_of_its_oxygens_on_Si": 0.57, "share_of_its_oxygens_on_Hf": 0.54}}, "Si_O_Si_bridges": 42, "oxygens_on_one_Si": 12, "O_O_bonds": 0}, "structure_from_the_learned_potentials": {"cell_angstrom": [10.5, 10.5, 29.0], "elements": "O O Si O Si Si Si O O O O Si O O O O O O O Si O Si O Si O Si Si O O Si O Si O O O O O Si O O Si O Si Si O O Si O O O O Si Si O O O Si O Si O O O O O O O O Si O Si Si O Hf O O Hf O Hf O O Hf O Hf O O O O O Hf Hf O O Hf O O O O Hf O O Hf O O O O O O O Hf Hf O O O O Hf O Hf O Hf Hf O O Hf Hf Hf O O Hf O O Hf O Hf O O O O Hf O Hf O O O O O O Ca O Ca Ca Ca Ca O O Ca Ca O O O Ca", "tags": "0111000110110110100101010110110110111100010001011111101100011000100111012211111112222121122112112121121111221221212222211222112122222111221121211111111111111111", "positions_angstrom": [[1.367, 3.552, 9.093], [2.055, 3.418, 11.553], [6.771, 5.01, 9.627], [2.878, 2.012, 13.602], [2.68, 0.043, 7.298], [1.785, 3.06, 7.597], [7.221, 2.867, 5.982], [4.388, 9.248, 13.291], [8.216, 8.542, 11.2], [1.906, 1.447, 7.53], [6.226, 10.183, 11.646], [3.917, 7.795, 13.784], [5.672, 4.278, 8.685], [0.444, 8.681, 14.401], [4.955, 6.621, 13.294], [3.459, 10.0, 8.644], [4.339, 4.155, 12.329], [0.466, 3.497, 6.672], [2.461, 7.602, 8.624], [2.964, 3.438, 12.889], [6.526, 1.433, 5.581], [1.327, 4.551, 15.098], [8.234, 2.994, 7.334], [7.529, 9.839, 10.649], [9.153, 5.465, 6.604], [5.375, 5.384, 12.29], [9.172, 1.506, 11.804], [6.089, 9.77, 6.815], [8.414, 0.71, 10.668], [3.433, 9.279, 16.419], [8.081, 5.749, 8.923], [1.662, 9.817, 10.529], [10.244, 2.442, 11.035], [5.876, 3.805, 6.195], [4.864, 10.06, 16.498], [0.032, 7.099, 12.393], [5.857, 5.838, 10.782], [1.253, 2.559, 10.46], [10.291, 7.312, 7.917], [7.688, 7.738, 7.393], [4.943, 3.433, 7.506], [9.563, 0.59, 13.052], [8.811, 6.591, 7.725], [9.366, 3.856, 6.452], [3.839, 0.305, 6.15], [3.086, 8.881, 10.65], [5.399, 0.698, 6.547], [1.761, 0.967, 10.394], [9.208, 4.907, 12.222], [3.74, 7.98, 15.431], [1.124, 9.497, 12.054], [9.664, 6.03, 13.266], [7.884, 4.024, 12.07], [5.242, 8.067, 8.605], [7.448, 3.862, 10.545], [5.57, 1.083, 13.895], [3.756, 8.474, 9.176], [8.5, 3.417, 5.063], [6.584, 8.789, 7.982], [6.876, 9.408, 14.211], [0.096, 5.387, 14.429], [1.533, 9.385, 7.002], [3.312, 3.668, 7.295], [7.314, 9.8, 9.031], [6.64, 1.447, 18.072], [0.505, 9.265, 9.394], [5.182, 1.82, 7.737], [1.081, 8.169, 13.018], [8.145, 2.539, 12.613], [5.771, 10.131, 13.224], [1.046, 8.33, 8.181], [8.515, 6.748, 14.118], [8.54, 9.632, 22.403], [5.042, 0.567, 23.93], [5.472, 5.969, 16.585], [1.565, 0.095, 18.583], [1.636, 9.353, 20.218], [4.922, 5.264, 18.319], [8.597, 9.312, 20.276], [4.982, 9.357, 20.201], [10.266, 2.652, 19.861], [10.288, 5.5, 22.122], [1.536, 4.381, 22.407], [3.29, 0.244, 22.119], [3.289, 5.491, 22.112], [0.027, 9.161, 18.173], [10.29, 0.249, 22.11], [8.415, 6.85, 19.815], [1.612, 5.312, 18.569], [6.79, 6.967, 23.504], [1.538, 0.566, 23.931], [1.5, 5.363, 16.463], [5.212, 0.181, 18.553], [1.536, 3.008, 23.881], [3.311, 3.898, 18.202], [1.506, 4.076, 20.203], [5.035, 3.009, 23.885], [8.605, 5.361, 18.497], [3.288, 2.965, 21.925], [6.726, 9.16, 18.179], [6.823, 2.764, 19.759], [8.537, 5.82, 23.937], [10.422, 6.458, 18.334], [1.572, 1.525, 20.079], [2.311, 10.344, 15.982], [10.108, 3.908, 18.16], [10.289, 8.223, 21.924], [6.789, 8.221, 21.92], [6.856, 8.123, 19.88], [10.29, 6.97, 23.509], [5.039, 5.818, 23.926], [3.225, 6.443, 18.335], [10.29, 2.973, 21.924], [6.834, 4.292, 18.335], [3.29, 6.964, 23.5], [3.289, 8.217, 21.916], [10.291, 1.716, 23.505], [6.791, 0.248, 22.113], [6.79, 1.714, 23.509], [3.35, 2.642, 19.815], [8.593, 4.148, 20.291], [8.541, 0.566, 23.931], [1.539, 9.631, 22.402], [3.29, 1.714, 23.509], [10.321, 7.971, 19.784], [4.993, 4.099, 20.236], [8.539, 8.261, 23.877], [3.312, 7.86, 19.792], [5.039, 8.259, 23.874], [8.541, 3.008, 23.879], [5.039, 4.376, 22.406], [6.79, 5.496, 22.115], [8.54, 4.383, 22.409], [3.366, 1.125, 18.263], [8.537, 1.655, 19.906], [5.282, 6.847, 19.618], [1.542, 8.26, 23.875], [5.041, 9.63, 22.402], [5.105, 1.579, 20.081], [9.847, 2.54, 16.524], [1.542, 5.819, 23.933], [8.242, 3.272, 15.727], [6.784, 2.969, 21.928], [1.571, 6.827, 20.113], [3.091, 8.983, 18.014], [0.876, 2.991, 15.345], [6.372, 8.074, 16.192], [0.05, 1.402, 18.155], [8.782, 8.85, 13.223], [8.613, 0.058, 18.271], [0.899, 0.56, 14.328], [7.164, 5.153, 15.369], [9.43, 0.742, 15.898], [2.54, 4.542, 14.042], [7.714, 1.329, 14.586], [10.273, 7.229, 16.177], [2.491, 7.418, 13.168], [8.187, 6.506, 16.896], [6.724, 4.726, 12.998], [4.007, 1.512, 15.421]]}, "structure_after_r2SCAN": {"cell_angstrom": [10.5, 10.5, 29.0], "elements": "O O Si O Si Si Si O O O O Si O O O O O O O Si O Si O Si O Si Si O O Si O Si O O O O O Si O O Si O Si Si O O Si O O O O Si Si O O O Si O Si O O O O O O O O Si O Si Si O Hf O O Hf O Hf O O Hf O Hf O O O O O Hf Hf O O Hf O O O O Hf O O Hf O O O O O O O Hf Hf O O O O Hf O Hf O Hf Hf O O Hf Hf Hf O O Hf O O Hf O Hf O O O O Hf O Hf O O O O O O Ca O Ca Ca Ca Ca O O Ca Ca O O O Ca", "tags": "0111000110110110100101010110110110111100010001011111101100011000100111012211111112222121122112112121121111221221212222211222112122222111221121211111111111111111", "positions_angstrom": [[1.367, 3.552, 9.093], [2.397, 3.314, 11.432], [6.83, 4.955, 9.618], [3.243, 1.948, 13.542], [2.68, 0.043, 7.298], [1.785, 3.06, 7.597], [7.221, 2.867, 5.982], [4.801, 9.233, 13.271], [8.352, 8.464, 11.092], [1.906, 1.447, 7.53], [6.533, 10.297, 11.644], [4.299, 7.782, 13.734], [5.672, 4.278, 8.685], [0.833, 8.619, 14.358], [5.262, 6.56, 13.272], [3.459, 10.0, 8.644], [4.695, 4.036, 12.264], [0.466, 3.497, 6.672], [2.461, 7.602, 8.624], [3.301, 3.345, 12.775], [6.526, 1.433, 5.581], [1.729, 4.537, 14.975], [8.234, 2.994, 7.334], [7.732, 9.82, 10.602], [9.153, 5.465, 6.604], [5.657, 5.321, 12.296], [9.405, 1.462, 11.804], [6.089, 9.77, 6.815], [8.779, 0.589, 10.629], [4.027, 9.237, 16.332], [8.081, 5.749, 8.923], [1.702, 9.805, 10.495], [10.445, 2.489, 11.11], [5.876, 3.805, 6.195], [5.47, 9.981, 16.355], [0.416, 6.987, 12.335], [6.014, 5.817, 10.778], [1.406, 2.545, 10.443], [10.291, 7.312, 7.917], [7.688, 7.738, 7.393], [4.943, 3.433, 7.506], [9.864, 0.6, 13.067], [8.811, 6.591, 7.725], [9.366, 3.856, 6.452], [3.839, 0.305, 6.15], [3.132, 8.873, 10.646], [5.399, 0.698, 6.547], [1.831, 0.936, 10.35], [9.477, 4.826, 12.186], [4.154, 7.912, 15.373], [1.225, 9.453, 12.029], [9.994, 5.959, 13.207], [8.129, 3.966, 12.009], [5.242, 8.067, 8.605], [7.592, 3.827, 10.505], [5.954, 1.092, 13.962], [3.756, 8.474, 9.176], [8.5, 3.417, 5.063], [6.584, 8.789, 7.982], [7.33, 9.435, 14.112], [0.394, 5.302, 14.405], [1.533, 9.385, 7.002], [3.312, 3.668, 7.295], [7.314, 9.8, 9.031], [7.378, 1.381, 17.899], [0.505, 9.265, 9.394], [5.182, 1.82, 7.737], [1.418, 8.105, 12.958], [8.317, 2.465, 12.55], [6.151, 10.171, 13.23], [1.046, 8.33, 8.181], [8.843, 6.748, 13.984], [9.306, 9.563, 22.259], [5.808, 0.499, 23.786], [6.146, 5.934, 16.457], [2.289, 0.035, 18.449], [2.363, 9.285, 20.09], [5.647, 5.21, 18.195], [9.347, 9.246, 20.125], [5.744, 9.307, 20.052], [11.018, 2.586, 19.723], [11.053, 5.431, 21.978], [2.301, 4.312, 22.263], [4.056, 0.175, 21.974], [4.054, 5.423, 21.968], [0.768, 9.056, 18.025], [11.056, 0.18, 21.966], [9.129, 6.783, 19.714], [2.349, 5.258, 18.417], [7.555, 6.899, 23.36], [2.303, 0.497, 23.787], [2.084, 5.362, 16.298], [5.949, 0.119, 18.385], [2.301, 2.939, 23.737], [4.05, 3.834, 18.025], [2.267, 4.011, 20.04], [5.8, 2.941, 23.741], [9.33, 5.306, 18.398], [4.053, 2.897, 21.781], [7.444, 9.094, 18.004], [7.561, 2.693, 19.609], [9.302, 5.751, 23.793], [11.136, 6.378, 18.268], [2.325, 1.46, 19.945], [2.854, 10.3, 15.978], [10.817, 3.84, 18.024], [11.054, 8.154, 21.78], [7.554, 8.152, 21.776], [7.591, 8.074, 19.733], [11.055, 6.901, 23.365], [5.805, 5.75, 23.782], [3.958, 6.386, 18.192], [11.056, 2.904, 21.779], [7.561, 4.234, 18.202], [4.056, 6.896, 23.356], [4.055, 8.148, 21.772], [11.056, 1.647, 23.361], [7.556, 0.18, 21.969], [7.556, 1.645, 23.364], [4.093, 2.582, 19.663], [9.346, 4.076, 20.157], [9.306, 0.498, 23.787], [2.305, 9.562, 22.258], [4.055, 1.646, 23.365], [11.063, 7.901, 19.672], [5.727, 4.032, 20.086], [9.304, 8.193, 23.733], [4.051, 7.79, 19.667], [5.804, 8.191, 23.73], [9.307, 2.939, 23.735], [5.804, 4.308, 22.262], [7.556, 5.427, 21.971], [9.305, 4.314, 22.265], [4.096, 1.088, 18.102], [9.278, 1.596, 19.732], [6.026, 6.789, 19.482], [2.307, 8.191, 23.731], [5.806, 9.562, 22.258], [5.852, 1.51, 19.92], [10.399, 2.464, 16.467], [2.307, 5.75, 23.788], [8.808, 3.177, 15.658], [7.55, 2.901, 21.784], [2.327, 6.752, 19.979], [3.779, 8.932, 17.932], [1.381, 2.962, 15.28], [7.05, 8.006, 16.016], [0.781, 1.326, 18.022], [9.167, 8.815, 13.036], [9.349, -0.04, 18.126], [1.303, 0.463, 14.274], [7.817, 5.083, 15.312], [9.977, 0.652, 15.858], [2.832, 4.538, 13.812], [8.138, 1.249, 14.662], [10.936, 7.303, 16.207], [2.874, 7.468, 13.074], [8.888, 6.46, 16.812], [7.028, 4.703, 12.975], [4.383, 1.562, 15.439]]}, "run_times": ["melt and quench of 2 cells with the learned potential PET-MAD, 64 runs (160 atoms): 2,224 to 5,007 s each on 4 vCPUs (AMD EPYC, Intel Xeon).", "r²SCAN relaxation, 128 runs (160 atoms): 94 to 841 s each on 16 vCPUs (AMD EPYC, Intel Xeon).", "HSE06 single point, 4 runs (160 atoms): 440 to 697 s each on 16 vCPUs (AMD EPYC, Intel Xeon)."]}